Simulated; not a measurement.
{"formula": "Ga2SnSe4", "space_group": "Cccm", "property": "orbital make-up of the electronic states", "method": {"name": "r²SCAN+rVV10, with Löwdin's projections of the states", "program": "our DFT code", "known_error": "In our tests on 61 crystals, our DFT code and VASP agreed within 0.05 eV on a centre and 1 point on a share nine times in ten, but another choice of orbitals often changes a share by 10 to 60% of itself, and typically moves a centre by 0.1 eV, or by 0.3 for an early metal's d and 0.7 for a metal's p."}, "notes": ["Our DFT code projects the states on free atoms' orbitals, made orthogonal by Löwdin's method, and our own script averages over energy, so counts and shares are approximate.", "A shell's centre is the mean energy of the middle 80% of its filled states, over all its element's atoms, and its marks are the means around their 10% and 90% points. Its count includes its share of the bonds, so a formally empty shell has one too.", "Energies are from the valence-band top, and states are counted down to −17 eV. A shell may have gaps between its marks, so its centre is a mean and needn't be a level. Weight in a distant band can pull a mark far out, and the centre too.", "The shares of the highest filled and the lowest empty state are means over any states that are degenerate with them. Those within 0.3 eV can differ, since a flatter band nearby can outweigh that state.", "The rest of the states lies in shells that aren't named, such as most elements' outer s, or in no orbital, as between the atoms.", "These states are calculated without spin–orbit coupling, which would split Se 4p and Sn 5p.", "The remaining notes are on the crystal's structure and ground state.", "The gap in r²SCAN+rVV10 is typically 20 to 30% too narrow, by our tests."], "structure": {"cell": {"a": 6.26, "b": 10.628, "c": 10.673}, "sites": [["Ga", "8l", 0.0017, 0.2622, 0], ["Sn", "4a", 0, 0, 0.25], ["Se", "8k", 0.25, 0.25, 0.1736], ["Se", "8l", 0.2325, 0.9227, 0]], "relaxed_in": "r²SCAN+rVV10", "starting_structure": "a calculated one from the Alexandria database"}, "values": {"filled_shells": {"Ga 4s": {"electrons_per_atom": 1.0, "centre_eV": -7.06, "lower_mark_eV": -13.7, "upper_mark_eV": -3.9}, "Ga 4p": {"electrons_per_atom": 1.7, "centre_eV": null, "lower_mark_eV": null, "upper_mark_eV": -1.7}, "Sn 5s": {"electrons_per_atom": 1.9, "centre_eV": -5.52, "lower_mark_eV": -7.2, "upper_mark_eV": -0.7}, "Sn 5p": {"electrons_per_atom": 1.5, "centre_eV": null, "lower_mark_eV": null, "upper_mark_eV": -1.4}, "Se 4p": {"electrons_per_atom": 4.5, "centre_eV": -2.52, "lower_mark_eV": -5.8, "upper_mark_eV": -0.8}}, "shares_within_0.3_eV_of_the_valence_band_top_percent": {"Se 4p": 70, "Sn 5s": 24, "Sn 5p": 2, "Ga 4p": 2, "the rest": 2}, "shares_within_0.3_eV_of_the_conduction_band_bottom_percent": {"Sn 5p": 38, "Ga 4s": 24, "Se 4p": 21, "Ga 4p": 6, "the rest": 11}, "shares_of_the_highest_filled_state_percent": {"Se 4p": 66, "Sn 5s": 33, "the rest": 2}, "shares_of_the_lowest_empty_state_percent": {"Ga 4s": 39, "Sn 5p": 24, "Se 4p": 24, "Ga 4p": 5, "the rest": 9}}, "ground_state": {"method": "r²SCAN+rVV10", "program": "our DFT code", "energy_above_hull_meV_per_atom": 38, "magnetic_order": "none"}, "notes_on_the_results": {"notes": ["Part of Ga 4p lies far down, among the s bands, which pull its lower mark down to −13.1 eV, and can pull its centre too, which comes out at −6.03 eV, so neither is given as a value.", "Part of Sn 5p lies far down, among the s bands, which pull its lower mark down to −10.8 eV, and can pull its centre too, which comes out at −3.47 eV, so neither is given as a value."]}, "run_times": {"this_property": ["Our DFT code, r²SCAN+rVV10 single point with density of states (14 atoms, 75 k-points, 726-point k-mesh for the density of states): 37 s on 16 vCPUs (AMD EPYC)."]}}